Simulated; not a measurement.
{"formula": "Na2AgCrCl6", "space_group": "P2_1/c", "property": "a calculation that gave no result", "of": {"calculation": "magnetocrystalline anisotropy", "settings": {"functional": "r2SCAN", "self-consistent": false}}, "method": {"name": "magnetocrystalline anisotropy, for the crystal as relaxed in r²SCAN+U (U = 1 eV on Cr)", "program": "dft"}, "notes": ["The remaining notes are on the crystal's structure and ground state.", "In our tests on five chlorides and bromides, the gap in r²SCAN with a U was up to 1.5 eV too narrow.", "r²SCAN+U can choose the wrong magnetic order, or give one to a crystal that really has none."], "caution": "The crystal's structure or ground state is in some doubt; see the notes after the results.", "structure": {"cell": {"a": 6.539, "b": 6.98, "c": 11.575, "beta": 123.84}, "sites": [["Na", "4e", 0.2141, 0.0898, 0.7479], ["Ag", "2a", 0, 0, 0], ["Cr", "2d", 0.5, 0, 0.5], ["Cl", "4e", 0.1426, 0.1747, 0.4383], ["Cl", "4e", 0.2706, 0.7101, 0.4337], ["Cl", "4e", 0.4002, 0.041, 0.2703]], "relaxed_in": "r²SCAN+U (U = 1 eV on Cr)", "starting_structure": "a calculated one from the Alexandria database"}, "ground_state": {"method": "r²SCAN+U", "program": "dft", "energy_above_hull_meV_per_atom": 9, "magnetic_order": "ferromagnetic", "kind_of_order_is_decided_in_this_method": false}, "notes_on_the_results": {"notes": ["The anisotropy is not settled, since second variation comes out unstable, and self-consistent runs alone aren't made for an order of so low a symmetry. The finest k-mesh has 24 points, with a smearing of 0.05 eV. An unstable response may be the method's fault, or the calculated collinear order may be no minimum.", "The remaining notes are on the crystal's structure and ground state.", "The magnetic order is undecided, since the lowest states are too close to rank with confidence.", "The gap depends on the order: in r²SCAN+U and on the same k-points, another state, with opposed spins and no net moment, has a gap that is 0.09 eV wider."]}, "run_times": {"this_calculation": ["r²SCAN single point with force-theorem magnetic anisotropy, stopped by an error, 3 runs (20 atoms, 24 k-points, spin-polarised): 46 s to 1.7 min each on 16 vCPUs (Intel Xeon), summing to 3.3 min.", "r²SCAN single point (20 atoms, 24 k-points, spin-polarised): 1.7 min on 4 vCPUs (Intel Xeon).", "pymatgen, Ewald sums of magnetic dipoles: 2 s on 4 vCPUs (AMD EPYC).", "Together these used 60 vCPU-minutes."]}}